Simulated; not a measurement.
{"formula": "Cs2Mg(SCN)4·2H2O", "space_group": "C2/c", "property": "spin–orbit splittings at the band edges", "method": {"name": "r²SCAN with spin–orbit coupling", "program": "dft", "known_error": "In our tests on 11 semiconductors with no atom heavier than tellurium, r²SCAN's split-off energies were typically 5% under the measured ones (in Carrier and Wei, arXiv:cond-mat/0403409), while its gaps are usually too narrow, and its spin splittings have had only one test against measurement (Sakano et al., arXiv:1205.3005)."}, "notes": ["The bands, and so the gap, were made self-consistent with spin–orbit coupling, with no atom moved.", "The crystal has an inversion, which with time reversal keeps every level twofold, so no band's spins are split.", "Coordinates of k are in the reciprocal axes of the conventional cell.", "The remaining notes are on the crystal's structure and ground state.", "The gap in r²SCAN+rVV10 is typically 20 to 30% too narrow, by our tests."], "structure": {"cell": {"a": 15.512, "b": 11.355, "c": 11.187, "beta": 133.22}, "sites": [["Cs", "8f", 0.1472, 0.3679, 0.1597], ["Mg", "4a", 0, 0, 0], ["C", "8f", 0.0973, 0.2413, 0.4668], ["C", "8f", 0.2422, 0.1211, 0.117], ["O", "8f", 0.1078, 0.0525, 0.7471], ["N", "8f", 0.0553, 0.1512, 0.4578], ["N", "8f", 0.1484, 0.0911, 0.0616], ["H", "8f", 0.108, 0.1349, 0.772], ["H", "8f", 0.1119, 0.0067, 0.8238], ["S", "8f", 0.1267, 0.3417, 0.8045], ["S", "8f", 0.1523, 0.3674, 0.4817]], "relaxed_in": "r²SCAN+rVV10", "starting_structure": "a calculated one from the Materials Cloud three-dimensional crystals database, as copied in the data set Massive Atomic Diversity"}, "values": {"r²SCAN_gap_without_the_coupling_eV": 4.32, "r²SCAN_gap_with_the_coupling_eV": 4.32, "valence_top_at": "near k = (0.03, 0.81, 0.06)", "conduction_bottom_at": "zone-boundary point k = (0.5, 0.5, −0.5)", "valence_spin_splitting_meV": 0, "valence_spin_splitting_coefficient_α_eV_Å": 0, "conduction_spin_splitting_meV": 0, "conduction_spin_splitting_coefficient_α_eV_Å": 0}, "ground_state": {"method": "r²SCAN+rVV10", "program": "dft", "energy_above_hull_meV_per_atom": 99, "magnetic_order": "none"}, "notes_on_the_results": {"notes": ["Without the coupling, neither edge is a threefold level that lies clear of the other bands, so no split-off energy is given."]}, "run_times": {"this_property": ["r²SCAN single point, 2 runs (42 atoms): 10 s (16 k-points) and 20 s (60 k-points) on 16 vCPUs (AMD EPYC).", "r²SCAN single point with band energies, 2 runs (42 atoms, 16 k-points): 22 s (bands at 55 k-points) and 27 s (bands at 53 k-points) on 16 vCPUs (AMD EPYC).", "r²SCAN+SOC single point with band energies (42 atoms, 16 k-points, with a search for the band edges over many further k-points): 48 s on 16 vCPUs (AMD EPYC).", "Together these used 34 vCPU-minutes."]}}